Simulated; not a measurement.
{"formula": "ZnSeO3", "space_group": "Pnma", "property": "point defect", "of": {"defect": "interstitial H"}, "method": {"name": "HSE06 supercell at one k-point, with the atoms held where r²SCAN left them after a search in PBEsol, and corrected for its size", "program": "VASP 6.6.1, with our DFT code for the band gap and the permittivities, and pydefect 0.10.1 for the correction"}, "notes": ["Charges from +1 to −1 were calculated, in a supercell of 80 atoms whose images lie 10.1 Å apart. There, at one mean-value k-point, away from Γ, VASP relaxed twelve defect structures with PBEsol, and then, with r²SCAN, the best at each charge that the defect held. A relaxation stops, often at its first step in the second functional, once it is predicted to gain under 4 meV more in the first or 8 meV in the second, and that gain is counted. One that runs out of steps may have up to 50 meV left. The size correction (after Kumagai and Oba) uses a static permittivity of 10 to 21 by axis.", "Only its likeliest places were calculated, so a lower one may have been missed. Only the nearest neighbours are listed, so longer bonds may be left out.", "The remaining notes are on the crystal's structure and ground state.", "A real form can lie above another if it is made at high pressure or temperature. DFT can also misrank two forms, as r²SCAN puts rutile above anatase, and hcp Co above bcc.", "The gap in r²SCAN is typically 20 to 30% too narrow, by our tests."], "caution": "Some of these results are doubtful; see the notes after them.", "structure": {"cell": {"a": 5.929, "b": 7.661, "c": 5.046}, "sites": [["Zn", "4a", 0, 0, 0], ["Se", "4c", 0.0271, 0.25, 0.484], ["O", "4c", 0.0743, 0.25, 0.8203], ["O", "8d", 0.1878, 0.0777, 0.3679]], "relaxed_in": "r²SCAN", "starting_structure": "a calculated one from the Materials Project"}, "values": {"host_band_gap_eV": 5.18, "stable_charges": [1, -1], "further_charges_may_be_stable": true, "transition_levels": [{"charges": "+1/-1", "above_valence_band_eV": 3.17, "below_conduction_band_eV": 2.01}]}, "ground_state": {"method": "r²SCAN", "program": "our DFT code", "energy_above_hull_meV_per_atom": 44, "magnetic_order": "none"}, "notes_on_the_results": {"notes": ["VASP then ran HSE06 on four of the defect's structures and on the perfect cell, with the atoms held. Those are the states that were stable in r²SCAN or might become so, and the hybrid hasn't tested any other charge. The valence-band top is the perfect cell's highest level, moved by r²SCAN's step from its k-point to the true top, and the gap of 5.2 eV is HSE06's by our DFT code.", "As the Fermi level rises through the gap, the defect's charge goes from +1 to −1. (+1/−1) lies 3.17 eV above the valence-band top and 2.01 eV below the conduction-band bottom. It takes more than one electron at once, but there the charge 0 lies 0.04 eV higher, so near that a negative U isn't shown.", "Counting from the valence-band top, the study from r²SCAN's energies, in the same gap, has (+1/0) at 3.06 eV; (0/−1) at 3.06 eV.", "At a charge of +1, it has 1 O at 1.00 Å. At a charge of −1, it has 1 O at 1.00 Å.", "In r²SCAN the lowest state at a charge of −1 came from the proton's own structure, and lies 1.04 eV below the best from the other starting structures. From +1 to that state the H stays bonded to O, and one Se–O bond lengthens from 1.88 to 2.84 Å.", "HSE06 often makes so wide a gap too narrow, by a few tenths of an eV or, in the widest, by over 2 eV, so levels may lie further from one edge or both than is given, and one just inside the true gap may be missed.", "The remaining notes are on the crystal's structure and ground state.", "The crystal lies 44 meV per atom above another structure of this formula, a measured one (COD 9017370) in space group Pbca."], "on_the_method": {"known_error": "This sort of defect wasn't checked systematically, but donors' levels deeper than 0.1 eV were 0.3 eV from measured ones on average, and anion vacancies' 0.5 eV."}}, "run_times": {"this_property": ["Our DFT code, r²SCAN single point (20 atoms, 54 k-points): 9 s on 4 vCPUs (Intel Xeon 6975P-C).", "Our DFT code, HSE06 single point with band energies (20 atoms, 24 k-points, bands at 3 k-points): 77 s on 16 vCPUs (Intel Xeon).", "Our DFT code, r²SCAN single point with band energies (20 atoms, 96 k-points, bands at 4 k-points): 12 s on 4 vCPUs (Intel Xeon).", "Our DFT code, r²SCAN DFPT Γ-point phonons, permittivity and Born charges with their ground state (20 atoms, 54 k-points, further k-points of its own for the field's response): 56 s on 16 vCPUs (AMD EPYC).", "pydefect, finite-size charge corrections, 16 runs: 2 to 4 s each on 4 vCPUs, summing to 41 s.", "Its runs, timed or not, include those on the perfect crystal, and the semilocal search for the defect's structures."]}}